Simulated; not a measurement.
{"title": "Selective deposition: binding and first reactions of Hthd [2,2,6,6-tetramethyl-3,5-heptanedione (enol)] on bare Mo(110)", "notation": "A star marks what is bound to the surface. thd is 2,2,6,6-tetramethyl-3,5-heptanedionato.", "series": [{"series": "Selective deposition: Hthd [2,2,6,6-tetramethyl-3,5-heptanedione (enol)] on each surface", "what_changes": "the surface"}, {"series": "Selective deposition: each inhibitor on bare Mo(110)", "what_changes": "the inhibitor"}], "method": {"slab": "The slab was cut from the bulk crystal, with 4 atomic layers. The lowest 2 are held at the bulk's places. Its pattern was then repeated in a wider cell. For this record DFT relaxed all but the 44 held atoms of the slab's 88 (Mo₈₈), in a periodic cell of 12.96 by 13.34 Å at 117° (1.54 nm²) that is 30 Å high.", "dft": "Plane-wave PAW DFT, with a cutoff of 540 eV (around which the plane waves fade out), a 3×3 mesh of k-points shifted from Γ by 0.5 and 0.5 of a step, Gaussian smearing of 0.2 eV and a dipole correction. Each gas is one molecule in a box, at the same cutoff. Structures were converged on r²SCAN+rVV10's own forces, to 0.03 eV/Å unless a doubt says otherwise, by our optimiser, in which a learned potential only chooses the next point. Each energy is then a single point with a search for lower electronic states, magnetic ones included. The values in optB88-vdW, rev-vdW-DF2 and RPBE are such single points on r²SCAN+rVV10's structures, and not those methods' own minima or saddles. RPBE has no dispersion term, so can put a state that dispersion binds, as it does a large adsorbed molecule, far too high.", "search_for_poses": "Poses of the whole molecule were proposed by the learned potential PET-MAD-S 1.6.0 and another learned potential, from 240 starts and by brief heating. DFT relaxed 6 of the lowest. The bound state is the lowest that stayed whole, of those and of the reactions' own starts, and a lower one may exist.", "search_for_reactions": "The sorts of reaction were chosen by rule, from the molecule's groups and the face's sites. Each was searched with the potential PET-MAD (PET-MAD-S 1.6, learned from r²SCAN without spin), with D3(BJ) added, from many docked starts at a few sites of each kind and from the lowest poses, by climbing from half-made bonds and by driving them. DFT followed the likeliest paths of the likeliest sorts, going by their tops and by how firmly their products are held. A product is its own path's, and a lower one may lie at another site. A saddle has a negative curvature in DFT, and was followed down on both sides. No barrier was searched for between the gas, the bound state and a path's own start. A lower path, or another reaction altogether, may exist.", "warnings": "The optimiser's points go through the program's interface for dynamics, which can warn of a trajectory's energy whenever the search jumps to an unrelated structure. A real change of electronic state at a given structure shows against its single point, and is then listed as a doubt.", "states": "All of these are r²SCAN+rVV10's, unless a key names another method. An atom's number is its place in the cell, and a bonded neighbour is any atom within about 1.3 times the sum of the covalent radii, which at a saddle can be a mere contact. Energies count from the surface before the step, with any arriving gas far away. An imaginary wavenumber is from DFT's curvature along a direction that the optimiser's model gave, so its size is a lower limit. Where a molecule has no bound empty level, its LUMO is a state of its box. A d band's centre is taken from 10 eV below the Fermi level to 5 eV above. The dipole is the whole cell's, and is positive where its positive end is on top. Lists of vibrations hold the other atoms still, and so can give a smaller imaginary one. Positions are those of the molecule and the atoms that hold it, with the vacuum along +z."}, "known_errors": ["This method's transition states missed our check against measurements: r²SCAN+rVV10 put 18 of 19, mostly of small molecules on silicon and metals, lower against the gas than experiments do, and was off by 0.38 eV on average (76% of their mean size, or 3.7 decades in a rate at 250 °C), and rev-vdW-DF2 by 0.30 eV (59%). A second check judged r²SCAN+rVV10's mean errors by pass marks that we fixed beforehand. Its measurements are mostly of small molecules, and its desorptions mostly of weakly bound ones, near 200 K. The 55 free-energy barriers to desorption from metals were 22% off, mostly too high, which passes, but is no better than guessing one value for all (rev-vdW-DF2 was 30% off, mostly too low, and misses). Without Au and Ag r²SCAN+rVV10's error is 32%, which would miss. The 31 on bare oxides and graphite were 18% off, which passes (rev-vdW-DF2 was 29% off, and misses). The 20 prefactors of desorption were 1.5 decades off, mostly too high, which only just passes, but is no better than guessing one value for all. The 16 free-energy barriers to a first reaction on metals were 26% off, mostly too low, which misses (rev-vdW-DF2 was 26% off, mostly too low, and misses). The 14 free-energy barriers to a layer's decomposition on metals were 51% off, mostly too high, which misses, and is no better than guessing one value for all (rev-vdW-DF2 was 50% off, and misses). The worst was four times too high, in a perfect layer that left its fragments no free site, and 3 more layers gave no value. The 10 chances that a precursor reacts at a collision were 4.2 decades off, too high in 8, which misses, and is no better than guessing one value for all (rev-vdW-DF2 was 4.0 decades off, too high in 8, and misses). About half of those references are our estimates from the dose that saturates a face, whereas the calculation is for its best site. The 12 chances that H₂ or CH₄ reacts at a collision with a metal were 1.6 decades off, too high in 12, which passes (rev-vdW-DF2 was 1.0 decades off, too high in 10, and passes). The 43 full layers' densities were 27% off, which misses. On metals the outcome was right for 42 of 43 molecules that react on heating, and 18 of 27 that leave whole, which misses. Another 5 of its slowest cases hadn't ended. No rate was checked for a precursor of Mo, Ru or Hf, on a native oxide, or for any precursor on a layer.", "In r²SCAN+rVV10, 39 bound states moved by 0.02 eV on average (1% of the binding), and by 0.2 eV at most. The tops of 34 fastest reactions moved by 0.11 eV (11% of the barrier): four were lower by 0.1 to 0.5 eV, and three were higher, the worst by 0.8 and 1.2 eV. Once a slower reaction's top fell by 0.5 eV, which made it the fastest. Both searches share their potentials and their rules for sites, so they can miss the same path.", "Outside the rates, energies are electronic ones, extrapolated to no smearing, with no zero-point, thermal or entropy terms and no spin–orbit coupling. They hold for this slab and coverage, and the slab's size wasn't varied for this case.", "The face is one ideal slab, without steps, defects or impurities other than any that its description names, and it carries one such molecule in each cell.", "These are calculated steps on ideal slabs, and no forecast of whether or where a film grows, even where the methods agree. A rule that we built on such steps called 22 of 50 published cases of selective deposition rightly (44%), where always saying “no selectivity” gets 25."], "binding": {"value": {"quantity": "adsorption energy, which is negative where it binds. With its sign turned it's the barrier to desorption, if none lies in the way of adsorption", "eV": {"r²SCAN+rVV10": -3.16, "optB88-vdW": -2.73, "rev-vdW-DF2": -2.69, "RPBE": 0.09}, "agreement": "The slab's 3 methods with dispersion agree on the sign, and span 0.47 eV, or 15% of r²SCAN+rVV10's value. RPBE, without dispersion, has the opposite sign to r²SCAN+rVV10."}, "relaxed_poses_above_the_lowest_in_r²SCAN+rVV10_eV": "0.00, 0.03, 0.04, 0.04, 0.04, 0.05. These are the relaxations' own energies, before any search for a lower magnetic state.", "held_by": "4 bonds between its C and the face's Mo and 4 bonds between its O and the face's Mo", "shortest_distances_Å": {"its C to the face's Mo": 2.18, "its O to the face's Mo": 2.1}, "its_most_stretched_bond": "C–O, by 13%", "states": {"the surface alone": {"bonded_neighbours_Å": {"Mo67": "10 Mo at 2.65 to 3.14", "Mo83": "10 Mo at 2.65 to 3.14"}, "bader_charges_e": {"Mo67": -0.06, "Mo83": -0.06}, "work_function_eV": 4.75, "d_band_centres_from_the_fermi_level_eV": {"Mo67": -0.33, "Mo83": -0.33}, "dipole_e_Å": 0.1}, "the free molecule": {"bonded_neighbours_Å": {"C93": "O94 1.25, C95 1.43, C90 1.53", "O94": "C93 1.25", "C96": "O97 1.32, C95 1.37, C98 1.51"}, "bader_charges_e": {"C93": 0.89, "O94": -1.2, "C96": 0.64}, "homo_lumo_gap_eV": {"r²SCAN+rVV10": 4.04}}, "the bound molecule": {"bonded_neighbours_Å": {"Mo67": "C96 2.19, C95 2.44, 10 Mo at 2.62 to 3.20", "Mo83": "C93 2.18, C95 2.49, O94 2.53, 10 Mo at 2.69 to 3.21", "C93": "O94 1.42, C95 1.46, C90 1.54, Mo83 2.18", "O94": "C93 1.42, Mo82 2.10, Mo87 2.16, Mo83 2.53", "C96": "C95 1.47, C98 1.54, O97 1.48, Mo67 2.19"}, "bader_charges_e": {"Mo67": 0.29, "Mo83": 0.3, "C93": 0.27, "O94": -1.17, "C96": 0.14, "sum over the atoms from the gas": -1.48}, "work_function_eV": 3.58, "dipole_e_Å": 1.07}}, "vibrations": {"method": "r²SCAN+rVV10, harmonic, with imaginary wavenumbers written as negative", "moving_atoms": "C11H20O2", "zero_point_energy_less_the_reactants_eV": -0.11, "wavenumbers_per_cm": [3567, 3166, 3103, 3099, 3096, 3093, 3090, 3080, 3078, 3073, 3062, 3060, 3026, 3017, 3009, 3001, 2993, 2959, 2835, 2741, 1513, 1504, 1501, 1494, 1488, 1485, 1478, 1474, 1463, 1451, 1444, 1436, 1400, 1393, 1381, 1373, 1368, 1336, 1325, 1244, 1241, 1238, 1233, 1210, 1199, 1177, 1168, 1077, 1034, 1029, 1024, 1012, 995, 952, 947, 943, 938, 933, 916, 906, 884, 832, 803, 759, 713, 694, 580, 574, 564, 527, 493, 462, 416, 410, 402, 397, 389, 382, 376, 358, 327, 319, 305, 294, 273, 264, 251, 237, 219, 213, 197, 152, 122, 114, 79, 74, 66, 59, 55]}, "positions_Å": "Mo67 6.08 6.35 12.68; Mo82 9.20 9.79 12.58; Mo83 8.73 6.96 12.71; Mo87 6.46 9.23 12.74; C89 9.49 6.48 16.66; C90 9.35 7.83 15.95; C91 10.76 8.30 15.56; C92 8.76 8.87 16.91; C93 8.42 7.70 14.74; O94 8.08 8.94 14.14; C95 7.31 6.76 14.74; C96 5.85 6.97 14.76; O97 5.45 8.39 14.62; C98 5.04 6.31 15.89; C99 5.18 7.11 17.20; C100 5.51 4.88 16.17; C101 3.56 6.26 15.51; H102 8.55 6.17 17.13; H103 10.24 6.56 17.44; H104 9.80 5.70 15.96; H105 10.73 9.24 15.02; H106 11.26 7.52 14.96; H107 11.38 8.44 16.45; H108 7.74 8.60 17.20; H109 8.73 9.86 16.44; H110 9.36 8.94 17.82; H111 7.58 5.82 15.22; H112 5.71 8.92 15.39; H113 4.77 8.12 17.11; H114 4.63 6.62 18.00; H115 6.23 7.18 17.50; H116 4.80 4.38 16.83; H117 5.55 4.29 15.24; H118 6.49 4.84 16.64; H119 2.93 5.96 16.36; H120 3.39 5.45 14.77; H121 3.18 7.22 15.15"}, "reactions": [{"sort": "scission of its O–H bond", "equation": "Hthd → thd* + H*, by O–H scission", "reacting_bonds": {"where_the_path's_search_began": "over one Mo atom", "bonds_to_break": ["O97–H112"], "pairs_that_the_search_drew_together": ["H112–Mo75", "O97–Mo75"]}, "outcome": "One saddle was found on the path.", "values": [{"quantity": "barrier, from the bound molecule to the highest saddle", "eV": {"r²SCAN+rVV10": 0.6, "optB88-vdW": 0.61, "rev-vdW-DF2": 0.54, "RPBE": 0.58}, "agreement": "The slab's 3 methods with dispersion span 0.07 eV, or 12% of r²SCAN+rVV10's value."}, {"quantity": "energy of the highest saddle, from the reactants apart", "eV": {"r²SCAN+rVV10": -2.55, "optB88-vdW": -2.12, "rev-vdW-DF2": -2.15, "RPBE": 0.67}, "agreement": "The slab's 3 methods with dispersion agree on the sign, and span 0.43 eV, or 17% of r²SCAN+rVV10's value. RPBE, without dispersion, has the opposite sign to r²SCAN+rVV10."}, {"quantity": "reaction energy with all the products on the surface, from the reactants apart", "eV": {"r²SCAN+rVV10": -4.59, "optB88-vdW": -4.03, "rev-vdW-DF2": -4.02, "RPBE": -1.18}, "agreement": "The slab's 3 methods with dispersion agree on the sign, and span 0.57 eV, or 12% of r²SCAN+rVV10's value. RPBE, without dispersion, has the same sign as r²SCAN+rVV10."}], "states": [{"state": "the path's start", "is": "a minimum", "energy_eV": -3.12, "lengths_Å": {"O97–H112": 0.97, "H112–Mo75": 2.97, "O97–Mo75": 2.26}, "bonded_neighbours_Å": {"Mo75": "O97 2.26, 10 Mo at 2.64 to 3.20", "O97": "H112 0.97, C96 1.48, Mo75 2.26, Mo76 2.42", "H112": "O97 0.97"}, "bader_charges_e": {"Mo75": 0.17, "O97": -1.18, "H112": 0.59, "sum over the atoms from the gas": -1.49}, "work_function_eV": 3.56, "dipole_e_Å": 1.08, "other_bonds_since_the_reactants": "Mo76–O94, Mo76–O97, Mo77–O94, Mo80–C95, Mo80–C96, Mo81–C93, Mo81–O94 and Mo81–C95 formed"}, {"state": "the saddle", "is": "a saddle", "energy_eV": -2.55, "lengths_Å": {"O97–H112": 1.21, "H112–Mo75": 1.99, "O97–Mo75": 2.29}, "imaginary_wavenumber_per_cm": 1375, "bonded_neighbours_Å": {"Mo75": "H112 1.99, O97 2.29, 10 Mo at 2.64 to 3.19", "O97": "H112 1.21, C96 1.47, Mo76 2.24, Mo75 2.29", "H112": "O97 1.21, Mo75 1.99"}, "bader_charges_e": {"Mo75": 0.17, "O97": -1.08, "H112": 0.22, "sum over the atoms from the gas": -1.72}, "work_function_eV": 3.83, "dipole_e_Å": 0.85, "other_bonds_since_the_reactants": "Mo76–O94, Mo76–O97, Mo77–O94, Mo80–C95, Mo80–C96, Mo81–C93, Mo81–O94 and Mo81–C95 formed"}, {"state": "the path's end", "is": "a minimum", "energy_eV": -4.59, "lengths_Å": {"O97–H112": 2.64, "H112–Mo75": 2.15, "O97–Mo75": 2.11}, "bonded_neighbours_Å": {"Mo75": "O97 2.11, H112 2.15, 10 Mo at 2.64 to 3.15", "O97": "C96 1.41, Mo75 2.11, Mo76 2.14, Mo80 2.38", "H112": "Mo84 1.88, Mo71 2.00, Mo75 2.15"}, "bader_charges_e": {"Mo75": 0.35, "O97": -1.16, "H112": -0.48, "sum over the atoms from the gas": -2.31}, "work_function_eV": 3.76, "dipole_e_Å": 0.91, "other_bonds_since_the_reactants": "Mo71–H112, Mo76–O94, Mo76–O97, Mo77–O94, Mo80–C95, Mo80–C96, Mo80–O97, Mo81–C93 and 4 more formed"}], "vibrations_at_its_top": {"method": "r²SCAN+rVV10, harmonic, with imaginary wavenumbers written as negative", "moving_atoms": "C11H20MoO2", "zero_point_energy_less_the_reactants_eV": -0.31, "wavenumbers_per_cm": [3143, 3133, 3112, 3097, 3096, 3096, 3091, 3088, 3075, 3071, 3056, 3047, 3026, 3020, 2995, 2965, 2903, 2885, 2777, 1516, 1501, 1493, 1490, 1489, 1484, 1480, 1473, 1463, 1457, 1443, 1439, 1406, 1402, 1380, 1377, 1366, 1353, 1320, 1306, 1242, 1239, 1233, 1228, 1204, 1201, 1156, 1055, 1043, 1033, 1030, 1011, 983, 958, 954, 951, 944, 942, 926, 916, 877, 846, 826, 774, 762, 676, 661, 591, 551, 536, 485, 471, 425, 413, 404, 398, 381, 370, 349, 334, 321, 306, 294, 285, 281, 259, 239, 227, 207, 203, 198, 175, 164, 154, 148, 131, 123, 95, 81, 75, 68, 45, -1386]}, "positions_Å": {"the saddle": "Mo75 5.76 3.78 12.59; Mo76 5.45 1.06 12.64; Mo77 4.92 -1.64 12.64; Mo80 3.11 3.24 12.69; Mo81 2.55 0.58 12.72; C89 1.64 0.14 16.57; C90 2.86 -0.48 15.89; C91 2.47 -1.87 15.39; C92 4.01 -0.66 16.90; C93 3.35 0.39 14.73; O94 4.50 -0.10 14.11; C95 3.20 1.85 14.69; C96 4.21 2.95 14.68; O97 5.56 2.41 14.43; C98 4.22 3.86 15.93; C99 4.51 3.01 17.17; C100 2.87 4.56 16.11; C101 5.29 4.95 15.85; H102 1.88 1.06 17.10; H103 1.24 -0.56 17.31; H104 0.85 0.35 15.84; H105 3.29 -2.35 14.82; H106 1.54 -1.81 14.78; H107 2.24 -2.56 16.21; H108 4.35 0.30 17.29; H109 4.86 -1.16 16.43; H110 3.67 -1.27 17.74; H111 2.32 2.14 15.25; H112 6.58 3.03 14.24; H113 5.42 2.43 17.05; H114 4.63 3.65 18.05; H115 3.69 2.32 17.37; H116 2.90 5.17 17.02; H117 2.65 5.23 15.27; H118 2.03 3.87 16.21; H119 5.25 5.57 16.75; H120 5.12 5.60 14.99; H121 6.30 4.54 15.78", "the path's end": "Mo71 8.00 1.60 12.60; Mo75 5.78 3.84 12.59; Mo76 5.38 1.09 12.72; Mo77 4.92 -1.59 12.66; Mo80 3.02 3.20 12.72; Mo81 2.50 0.50 12.68; Mo82 2.21 -2.25 12.63; Mo84 8.41 4.31 12.60; C89 1.26 -0.21 16.39; C90 2.65 -0.60 15.89; C91 2.59 -2.06 15.44; C92 3.67 -0.48 17.03; C93 3.09 0.30 14.74; O94 4.33 -0.07 14.14; C95 2.80 1.73 14.75; C96 3.67 2.91 14.76; O97 4.89 2.66 14.10; C98 3.76 3.85 15.96; C99 4.89 3.36 16.87; C100 2.43 3.86 16.72; C101 4.07 5.29 15.55; H102 1.26 0.76 16.89; H103 0.91 -0.95 17.11; H104 0.54 -0.18 15.57; H105 3.53 -2.40 14.99; H106 1.72 -2.21 14.75; H107 2.38 -2.73 16.27; H108 3.67 0.54 17.43; H109 4.68 -0.72 16.68; H110 3.42 -1.16 17.84; H111 1.86 1.92 15.26; H112 7.46 3.16 13.74; H113 5.86 3.43 16.37; H114 4.93 3.97 17.78; H115 4.74 2.32 17.16; H116 2.47 4.62 17.50; H117 1.60 4.10 16.05; H118 2.23 2.90 17.20; H119 4.16 5.94 16.42; H120 3.23 5.71 14.95; H121 5.01 5.35 14.98"}}, {"sort": "scission of one of its C–H bonds", "equation": "Hthd → C₁₁H₁₉O₂* + H*, by C–H scission", "reacting_bonds": {"where_the_path's_search_began": "at a C bonded to one C and three H, over one Mo atom", "bonds_to_break": ["C99–H113"], "pairs_that_the_search_drew_together": ["H113–Mo82", "C99–Mo82"]}, "outcome": "One saddle was found on the path. The product has a lower form, which a learned potential found and DFT relaxed, and the way to it wasn't calculated. The reaction energy is that form's.", "values": [{"quantity": "barrier, from the bound molecule to the highest saddle", "eV": {"r²SCAN+rVV10": 0.72, "optB88-vdW": 0.76, "rev-vdW-DF2": 0.68, "RPBE": 0.81}, "agreement": "The slab's 3 methods with dispersion span 0.08 eV, or 11% of r²SCAN+rVV10's value."}, {"quantity": "energy of the highest saddle, from the reactants apart", "eV": {"r²SCAN+rVV10": -2.43, "optB88-vdW": -1.97, "rev-vdW-DF2": -2.01, "RPBE": 0.89}, "agreement": "The slab's 3 methods with dispersion agree on the sign, and span 0.46 eV, or 19% of r²SCAN+rVV10's value. RPBE, without dispersion, has the opposite sign to r²SCAN+rVV10."}, {"quantity": "reaction energy with all the products on the surface, from the reactants apart", "eV": {"r²SCAN+rVV10": -3.47, "optB88-vdW": -2.83, "rev-vdW-DF2": -2.94, "RPBE": 0.04}, "agreement": "The slab's 3 methods with dispersion agree on the sign, and span 0.64 eV, or 18% of r²SCAN+rVV10's value. RPBE, without dispersion, has the opposite sign to r²SCAN+rVV10."}], "states": [{"state": "the saddle", "is": "a saddle", "energy_eV": -2.43, "lengths_Å": {"C99–H113": 1.55, "H113–Mo82": 1.84, "C99–Mo82": 2.36}, "imaginary_wavenumber_per_cm": 1104, "bonded_neighbours_Å": {"Mo82": "H113 1.84, C99 2.36, 10 Mo at 2.68 to 3.20", "C99": "H114 1.09, H115 1.10, C98 1.55, Mo82 2.36", "H113": "Mo82 1.84, Mo77 2.11"}, "bader_charges_e": {"Mo82": 0.28, "C99": -0.26, "H113": -0.2, "sum over the atoms from the gas": -1.82}, "work_function_eV": 3.65, "dipole_e_Å": 1.01, "other_bonds_since_the_reactants": "Mo75–O94, Mo76–O94, Mo76–O97, Mo77–O97, Mo77–H113, Mo80–C93, Mo80–C95, Mo81–C95 and 1 more formed"}, {"state": "the settled product", "bonded_neighbours_Å": {"Mo82": "H113 1.99, H114 2.00, C99 2.37, 10 Mo at 2.68 to 3.15", "C99": "H115 1.13, H114 1.15, C98 1.57, Mo82 2.37, Mo81 2.38, Mo86 2.43", "H113": "Mo77 1.94, Mo82 1.99, Mo78 2.00"}, "bader_charges_e": {"Mo82": 0.27, "C99": -0.51, "H113": -0.49}, "work_function_eV": 3.73, "dipole_e_Å": 0.94}]}], "rates": {"about": "Rates are by transition-state theory, from each named method's energies on r²SCAN+rVV10's structures, with a value for each temperature. The spread is the range of the methods' logarithms. rev-vdW-DF2 and optB88-vdW are close kin, so their agreement shows little. Gases are ideal, with their translation, rigid rotation, symmetry number and spin. Calculated vibrations are r²SCAN+rVV10's harmonic ones, of the whole molecule and of the surface's light atoms that it engages. A small imaginary one counts as real, and any under 50 cm⁻¹ is raised to that. Estimated vibrations come from a rule of ours, which turns a gas's rigid motions into soft vibrations and is fitted to calculated ones, so their prefactors are only typical ones. On 919 calculated states, most of them outside that fit, it misses the free energy's thermal part by 12% on average (about 13-fold in a rate at 280 °C), and by far more with bulky ligands, so it's shifted to match a like calculated state where there is one. Every site is taken to cover 0.2 nm², to match the calculated one, to ignore its neighbours and to trap each molecule that strikes it while it's empty. Desorption follows from that by detailed balance. “At once” marks a constant over kT/h, about 10¹³ s⁻¹, where this theory fails and no spread is given. A reaction's rate is how fast an unreacted site is converted for good, if that were its only reaction. A product can fall back until its by-product leaves, or until a further step uses it up, which is assumed to take a second. Only the time that a site spends unreacted is counted, so a rate can exceed that step's. An H atom that splits off an arriving molecule on a metal is assumed not to return. The rate includes the wait for a molecule, so it can't exceed the collisions, and methods that all reach that limit may still differ on the barrier. Tunnelling, other conformers and a weakly bound molecule's free gliding are left out, so the spread isn't the whole error. These are single steps on an ideal face, and not rates of growth.", "celsius": [150, 250, 350, 450], "gas_pressure_Pa": 10, "log10_collisions_with_a_site_per_second": [4.3, 4.2, 4.2, 4.2], "the_whole_molecule": {"vibrations": "calculated", "entropy_of_adsorption_J_per_mol_K_at_250_C_and_1_bar": -226, "desorption": {"log10_prefactor_per_second_at_250_C": 19.8, "arrhenius_activation_energy_eV_at_250_C": {"r²SCAN+rVV10": 3.19, "rev-vdW-DF2": 2.73, "optB88-vdW": 2.76}, "log10_rate_constant_per_second": {"r²SCAN+rVV10": [-18.2, -10.9, -6.0, -2.5], "rev-vdW-DF2": [-12.7, -6.4, -2.3, 0.7], "optB88-vdW": [-13.1, -6.8, -2.5, 0.5], "spread": [5.5, 4.5, 3.7, 3.2]}}, "log10_share_of_sites_taken_if_it_did_not_react": {"r²SCAN+rVV10": [0.0, 0.0, 0.0, 0.0], "rev-vdW-DF2": [0.0, 0.0, 0.0, 0.0], "optB88-vdW": [0.0, 0.0, 0.0, 0.0], "spread": [0.0, 0.0, 0.0, 0.0]}}, "reactions": [{"equation": "Hthd → thd* + H*, by O–H scission", "vibrations": "calculated", "over_its_transition_state_from_the_bound_molecule": {"log10_prefactor_per_second_at_250_C": 13.2, "arrhenius_activation_energy_eV_at_250_C": {"r²SCAN+rVV10": 0.45, "rev-vdW-DF2": 0.38, "optB88-vdW": 0.45}, "log10_rate_constant_per_second": {"r²SCAN+rVV10": [7.9, 8.9, 9.6, 10.1], "rev-vdW-DF2": [8.6, 9.5, 10.1, 10.5], "optB88-vdW": [7.8, 8.8, 9.5, 10.1], "spread": [0.8, 0.7, 0.6, 0.4]}}, "log10_reverse_rate_constant_per_second": {"r²SCAN+rVV10": [-10.7, -6.2, -3.0, -0.8], "rev-vdW-DF2": [-8.7, -4.5, -1.6, 0.4], "optB88-vdW": [-9.2, -4.9, -2.0, 0.1], "spread": [2.0, 1.7, 1.4, 1.2]}, "log10_chance_that_a_colliding_molecule_reacts_before_it_leaves": {"r²SCAN+rVV10": [0.0, 0.0, 0.0, 0.0], "rev-vdW-DF2": [0.0, 0.0, 0.0, 0.0], "optB88-vdW": [0.0, 0.0, 0.0, 0.0], "spread": [0.0, 0.0, 0.0, 0.0]}, "log10_rate_per_site_per_second_if_it_were_the_only_reaction": {"r²SCAN+rVV10": [4.3, 4.2, 4.2, 4.2], "rev-vdW-DF2": [4.3, 4.2, 4.2, 4.2], "optB88-vdW": [4.3, 4.2, 4.2, 4.2], "spread": [0.0, 0.0, 0.0, 0.0]}}, {"equation": "Hthd → C₁₁H₁₉O₂* + H*, by C–H scission", "note": "By r²SCAN+rVV10 at 350 °C its H could return within a second, so its rate holds only if that H is carried off.", "vibrations": "calculated and estimated", "over_its_transition_state_from_the_bound_molecule": {"log10_prefactor_per_second_at_250_C": 13.0, "log10_rate_constant_per_second": {"r²SCAN+rVV10": [6.0, 7.3, 8.3, 8.9], "rev-vdW-DF2": [6.5, 7.7, 8.6, 9.2], "optB88-vdW": [5.6, 7.0, 8.0, 8.7], "spread": [0.9, 0.7, 0.6, 0.5]}}, "log10_rate_per_site_per_second_if_it_were_the_only_reaction": {"r²SCAN+rVV10": [4.3, 4.2, 4.2, 4.2], "rev-vdW-DF2": [4.3, 4.2, 4.2, 4.2], "optB88-vdW": [4.3, 4.2, 4.2, 4.2], "spread": [0.0, 0.0, 0.0, 0.0]}}]}, "run_times": ["placing of the adsorbate's starts, by geometry alone: 7 s on 4 vCPUs (Intel Xeon).", "relaxations with a learned potential, and not DFT, 2 runs (121 atoms): 1 to 49 s each on one shared H100.", "anneals by molecular dynamics, and relaxations with a learned potential, and not DFT, 3 runs (121 atoms): 22 to 72 s each on one shared H100.", "search for poses with the learned potential PET-MAD-S 1.6.0 and D3 (121 atoms): 1,220 s on 16 vCPUs (AMD EPYC).", "r²SCAN+rVV10 relaxation, with the learned potential PET-MAD choosing the steps, 9 runs (88 to 121 atoms): 121 to 950 s each on 32 vCPUs (AMD EPYC, Intel Xeon).", "r²SCAN+rVV10 single point, with a search for lower electronic states, 10 runs (88 to 121 atoms): 798 to 1,260 s each on 32 vCPUs (AMD EPYC, Intel Xeon).", "r²SCAN+rVV10 relaxation of a molecule in the DFT code, with the learned potential PET-MAD choosing the steps (33 atoms): 45 s on 16 vCPUs (AMD EPYC).", "r²SCAN+rVV10 single point of a molecule in the DFT code, with a search for lower electronic states (33 atoms): 26 s on 16 vCPUs (AMD EPYC).", "search for the step's paths with the learned potential PET-MAD and D3(BJ), 2 runs (121 atoms): 3,312 to 3,386 s each on 16 vCPUs (Intel Xeon).", "r²SCAN+rVV10 search for saddles and their ends in the DFT code, with the learned potential PET-MAD choosing the steps, 2 runs (121 atoms): 6,966 to 7,455 s each on 32 vCPUs (AMD EPYC, Intel Xeon).", "rev-vdW-DF2 single point of a molecule in the DFT code, with a search for lower electronic states (33 atoms): 28 s on 16 vCPUs (AMD EPYC).", "optB88-vdW single point of a molecule in the DFT code, with a search for lower electronic states (33 atoms): 21 s on 16 vCPUs (AMD EPYC).", "RPBE single point of a molecule in the DFT code, with a search for lower electronic states (33 atoms): 20 s on 16 vCPUs (AMD EPYC).", "rev-vdW-DF2 single point, with a search for lower electronic states, 3 runs (88 to 121 atoms): 669 to 840 s each on 32 vCPUs (Intel Xeon).", "optB88-vdW single point, with a search for lower electronic states, 3 runs (88 to 121 atoms): 362 to 581 s each on 32 vCPUs (AMD EPYC, Intel Xeon).", "RPBE single point, with a search for lower electronic states, 3 runs (88 to 121 atoms): 425 to 520 s each on 32 vCPUs (AMD EPYC, Intel Xeon).", "rev-vdW-DF2 single points on 3 structures in the DFT code, with a search for lower electronic states, 2 runs (121 atoms): 1,238 to 2,141 s each on 32 vCPUs (AMD EPYC, Intel Xeon).", "optB88-vdW single points on 3 structures in the DFT code, with a search for lower electronic states, 2 runs (121 atoms): 1,447 to 1,639 s each on 32 vCPUs (AMD EPYC, Intel Xeon).", "RPBE single points on 3 structures in the DFT code, with a search for lower electronic states, 2 runs (121 atoms): 1,391 to 1,565 s each on 32 vCPUs (Intel Xeon).", "r²SCAN+rVV10 force constants by finite differences in the DFT code, 14 runs (88 to 121 atoms): 227 to 4,118 s each on 32 vCPUs (AMD EPYC, Intel Xeon).", "r²SCAN+rVV10 force constants by finite differences in the DFT code (33 atoms): 1,453 s on 16 vCPUs (AMD EPYC)."]}